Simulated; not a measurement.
{"series": "recombinative desorption, as the reaction changes (crystal: Ge; face: (001)-2×1; cover of the other sites: none; site: neighbouring atoms of two dimers in one row; a guest atom: with one P atom as the first atom's partner in its dimer)", "what_changes": "the reaction", "about": "These values are gathered from the members' own records, and the series may have further members that aren't given here. A pair of members is compared in the methods that have both. The methods disagree on it if two put it in opposite orders, each by more than any stated margin, and it's otherwise too close to tell if one is within that margin. Signs are counted likewise. A percentage is null where the mean size is within the margin. Agreement between methods doesn't show that they're right.", "quantities": [{"quantity": "the barrier from the lowest earlier minimum on the surface to the saddle, in eV", "methods_and_checks": ["Plane-wave PAW DFT on slabs in the DFT code, with no zero-point terms. A learned potential proposed the structures, r²SCAN+rVV10 converged them, and any other method is a single point on those. This sort of step missed our check against measurements. Against 6 measured barriers to the desorption of H₂ from Si, Ge and diamond, and of HCl and HBr from Ge, with zero-point terms added and the lowest of our mechanisms for each, r²SCAN+rVV10 was off by 0.33 eV on average (15% of their mean size), and too high in 4. On the same structures the error was 0.34 eV (15%) in HSE06-D3(BJ), 0.43 eV (19%) in rev-vdW-DF2, 0.49 eV (21%) in RPBE. Of 8 differences over 0.3 eV between those cases, r²SCAN+rVV10 had the right sign in 8, and was off by 0.63 eV (39%) on average. Most of the references rest on desorption peaks with an assumed prefactor, and are uncertain by about 15%. The largest misses, on diamond, are each for one mechanism. RPBE has no dispersion term, so can put a state that dispersion binds, as it does a large adsorbed molecule, far too high. The methods' agreement is therefore also counted without it."], "members": [{"member": "Cl* + H* → HCl(g), at neighbouring atoms of two dimers in one row (Ge–Cl and Ge–H)", "r²SCAN+rVV10": 2.0, "HSE06-D3(BJ)": 2.03, "rev-vdW-DF2": 1.57, "RPBE": 1.65}, {"member": "H* + H* → H₂(g), at neighbouring atoms of two dimers in one row (Ge–H and Ge–H)", "r²SCAN+rVV10": 1.63, "HSE06-D3(BJ)": 1.71, "rev-vdW-DF2": 1.33, "RPBE": 1.39}], "agreement": {"margin": 0.03, "all methods but RPBE": {"on_each_member's_sign": {"agree": 2, "disagree": 0}, "on_each_pair's_order": {"agree": 1, "disagree": 0}}, "all methods": {"on_each_member's_sign": {"agree": 2, "disagree": 0}, "on_each_pair's_order": {"agree": 1, "disagree": 0}}, "HSE06-D3(BJ) against r²SCAN+rVV10": {"on_each_member's_sign": {"agree": 2, "disagree": 0}, "on_each_pair's_order": {"agree": 1, "disagree": 0}, "mean_difference": 0.055, "mean_absolute_difference_as_percent_of_the_mean_size": 3.0, "mean_absolute_difference_in_changes_between_members_as_percent_of_their_mean_size": 13.5}, "rev-vdW-DF2 against r²SCAN+rVV10": {"on_each_member's_sign": {"agree": 2, "disagree": 0}, "on_each_pair's_order": {"agree": 1, "disagree": 0}, "mean_difference": -0.365, "mean_absolute_difference_as_percent_of_the_mean_size": 20.1, "mean_absolute_difference_in_changes_between_members_as_percent_of_their_mean_size": 35.1}, "RPBE against r²SCAN+rVV10": {"on_each_member's_sign": {"agree": 2, "disagree": 0}, "on_each_pair's_order": {"agree": 1, "disagree": 0}, "mean_difference": -0.295, "mean_absolute_difference_as_percent_of_the_mean_size": 16.3, "mean_absolute_difference_in_changes_between_members_as_percent_of_their_mean_size": 29.7}}}, {"quantity": "the largest rise on the whole way from the reactants to the products, any desorption included, in eV", "methods_and_checks": ["Plane-wave PAW DFT on slabs in the DFT code, with no zero-point terms. A learned potential proposed the structures, r²SCAN+rVV10 converged them, and any other method is a single point on those. This sort of step missed our check against measurements. Against 6 measured barriers to the desorption of H₂ from Si, Ge and diamond, and of HCl and HBr from Ge, with zero-point terms added and the lowest of our mechanisms for each, r²SCAN+rVV10 was off by 0.33 eV on average (15% of their mean size), and too high in 4. On the same structures the error was 0.34 eV (15%) in HSE06-D3(BJ), 0.43 eV (19%) in rev-vdW-DF2, 0.49 eV (21%) in RPBE. Of 8 differences over 0.3 eV between those cases, r²SCAN+rVV10 had the right sign in 8, and was off by 0.63 eV (39%) on average. Most of the references rest on desorption peaks with an assumed prefactor, and are uncertain by about 15%. The largest misses, on diamond, are each for one mechanism. RPBE has no dispersion term, so can put a state that dispersion binds, as it does a large adsorbed molecule, far too high. The methods' agreement is therefore also counted without it."], "members": [{"member": "Cl* + H* → HCl(g), at neighbouring atoms of two dimers in one row (Ge–Cl and Ge–H)", "note": "The program warned of one of its states in HSE06-D3(BJ).", "r²SCAN+rVV10": 2.12, "HSE06-D3(BJ)": 2.11, "rev-vdW-DF2": 1.71, "RPBE": 1.65}, {"member": "H* + H* → H₂(g), at neighbouring atoms of two dimers in one row (Ge–H and Ge–H)", "r²SCAN+rVV10": 1.63, "HSE06-D3(BJ)": 1.71, "rev-vdW-DF2": 1.33, "RPBE": 1.39}], "agreement": {"margin": 0.03, "all methods but RPBE": {"on_each_member's_sign": {"agree": 2, "disagree": 0}, "on_each_pair's_order": {"agree": 1, "disagree": 0}}, "all methods": {"on_each_member's_sign": {"agree": 2, "disagree": 0}, "on_each_pair's_order": {"agree": 1, "disagree": 0}}, "HSE06-D3(BJ) against r²SCAN+rVV10": {"on_each_member's_sign": {"agree": 2, "disagree": 0}, "on_each_pair's_order": {"agree": 1, "disagree": 0}, "mean_difference": 0.035, "mean_absolute_difference_as_percent_of_the_mean_size": 2.4, "mean_absolute_difference_in_changes_between_members_as_percent_of_their_mean_size": 18.4}, "rev-vdW-DF2 against r²SCAN+rVV10": {"on_each_member's_sign": {"agree": 2, "disagree": 0}, "on_each_pair's_order": {"agree": 1, "disagree": 0}, "mean_difference": -0.355, "mean_absolute_difference_as_percent_of_the_mean_size": 18.9, "mean_absolute_difference_in_changes_between_members_as_percent_of_their_mean_size": 22.4}, "RPBE against r²SCAN+rVV10": {"on_each_member's_sign": {"agree": 2, "disagree": 0}, "on_each_pair's_order": {"agree": 1, "disagree": 0}, "mean_difference": -0.355, "mean_absolute_difference_as_percent_of_the_mean_size": 18.9, "mean_absolute_difference_in_changes_between_members_as_percent_of_their_mean_size": 46.9}}}, {"quantity": "the reaction energy, in eV", "methods_and_checks": ["Plane-wave PAW DFT on slabs in the DFT code, with no zero-point terms. A learned potential proposed the structures, r²SCAN+rVV10 converged them, and any other method is a single point on those. This sort of step missed our check against measurements. Against 6 measured barriers to the desorption of H₂ from Si, Ge and diamond, and of HCl and HBr from Ge, with zero-point terms added and the lowest of our mechanisms for each, r²SCAN+rVV10 was off by 0.33 eV on average (15% of their mean size), and too high in 4. On the same structures the error was 0.34 eV (15%) in HSE06-D3(BJ), 0.43 eV (19%) in rev-vdW-DF2, 0.49 eV (21%) in RPBE. Of 8 differences over 0.3 eV between those cases, r²SCAN+rVV10 had the right sign in 8, and was off by 0.63 eV (39%) on average. Most of the references rest on desorption peaks with an assumed prefactor, and are uncertain by about 15%. The largest misses, on diamond, are each for one mechanism. RPBE has no dispersion term, so can put a state that dispersion binds, as it does a large adsorbed molecule, far too high. The methods' agreement is therefore also counted without it."], "members": [{"member": "Cl* + H* → HCl(g), at neighbouring atoms of two dimers in one row (Ge–Cl and Ge–H)", "note": "The program warned of one of its states in HSE06-D3(BJ).", "r²SCAN+rVV10": 2.12, "HSE06-D3(BJ)": 2.11, "rev-vdW-DF2": 1.71, "RPBE": 1.49}, {"member": "H* + H* → H₂(g), at neighbouring atoms of two dimers in one row (Ge–H and Ge–H)", "note": "The program warned of one of its states in HSE06-D3(BJ).", "r²SCAN+rVV10": 1.39, "HSE06-D3(BJ)": 1.41, "rev-vdW-DF2": 0.94, "RPBE": 0.89}], "agreement": {"margin": 0.03, "all methods but RPBE": {"on_each_member's_sign": {"agree": 2, "disagree": 0}, "on_each_pair's_order": {"agree": 1, "disagree": 0}}, "all methods": {"on_each_member's_sign": {"agree": 2, "disagree": 0}, "on_each_pair's_order": {"agree": 1, "disagree": 0}}, "HSE06-D3(BJ) against r²SCAN+rVV10": {"on_each_member's_sign": {"agree": 2, "disagree": 0}, "on_each_pair's_order": {"agree": 1, "disagree": 0}, "mean_difference": 0.005, "mean_absolute_difference_as_percent_of_the_mean_size": 0.9, "mean_absolute_difference_in_changes_between_members_as_percent_of_their_mean_size": 4.1}, "rev-vdW-DF2 against r²SCAN+rVV10": {"on_each_member's_sign": {"agree": 2, "disagree": 0}, "on_each_pair's_order": {"agree": 1, "disagree": 0}, "mean_difference": -0.43, "mean_absolute_difference_as_percent_of_the_mean_size": 24.5, "mean_absolute_difference_in_changes_between_members_as_percent_of_their_mean_size": 5.5}, "RPBE against r²SCAN+rVV10": {"on_each_member's_sign": {"agree": 2, "disagree": 0}, "on_each_pair's_order": {"agree": 1, "disagree": 0}, "mean_difference": -0.565, "mean_absolute_difference_as_percent_of_the_mean_size": 32.2, "mean_absolute_difference_in_changes_between_members_as_percent_of_their_mean_size": 17.8}}}]}